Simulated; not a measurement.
{"material": "amorphous GeSiO₄ on GaN", "family": "amorphous insulators on GaN and silicon carbide", "design": {"channel": "GaN", "host": "Ge", "guest": "Si", "share": 0.5, "nitrogen": 0}, "what": "one cell of amorphous GeSiO₄", "formula": "Ge19O76Si19", "method": "Quenched from the melt with the learned potential PET-MAD, which also gave the vibrations, and relaxed with its cell in r²SCAN (our DFT code). The gap with vibrations is from one snapshot, so its difference from the gap at rest is noisy. A gap is at Γ. It passes over one filled level for every 20 anions, and up to as many empty ones that are spread over fewer than ten atoms. The optical permittivity is from r²SCAN in VASP.", "check_against_measurements": {"summary": "Barriers for holes were compared with 18 photoemission values from three groups, mostly of simple oxides on GaN. A change of insulator within one group's values was 0.63 eV off, against 1.03 eV for predicting no change, but among the metal oxides alone it was hardly better than predicting no change. Barriers for electrons failed the same check (1.6 eV off, no better than no change), and oxynitrides, the interface's own dipole and the other properties are unchecked.", "properties": {"barrier for holes": {"bar": "missed, with an error in a change of 0.63 eV, where 0.5 was allowed and predicting no change gives 1.03", "least_change_taken_as_resolved": "0.65 eV"}}, "failed": {"barrier for electrons": "an error in a change of 1.63 eV, against a bar of 0.50 and 1.60 for predicting no change"}}, "known_limit": "Against 12 measured cases on GaN and SiC, ten of this method's conduction edges were within about 0.8 eV, as often high as low. MgO's was about 3 eV too low, and that of an oxide of Al and Ti 1.5 eV too high. So a change in the barrier for electrons between insulators was no better than predicting none.", "caveats": ["By our own rule, a cell is partly crystallised if its cations' strongest Bragg peak is over half a perfect crystal's. Glassy ones have 0.15 to 0.4 of it, and some lie between.", "The hybrid's gaps of these glasses can miss those of real films by about 2 eV either way. Silica's is 9.9 eV against a measured 8.9 (Afanas'ev and Stesmans, 2000), and MgO's barriers on GaN are 2.3 eV for holes and 0.1 for electrons, against a measured 1.2 and 2.8 (Supardan and colleagues, 2019)."], "quench_ps": 14.1, "partly_crystallised": false, "density_g_cm3": 2.774, "optical_permittivity_zz": 2.216, "gap_ev": {"r2scan": 4.604, "hse06": 5.829, "dielectric_dependent_pbe0": 8.799, "dielectric_dependent_pbe0_with_vibrations": 8.529}, "cations": {"Ge": {"anions_around": 4.0, "median_bond_angstrom": 1.747}, "Si": {"anions_around": 4.0, "median_bond_angstrom": 1.621}}, "largest_force_left_ev_angstrom": 0.011, "structure_from_learned_potential": {"lattice_angstrom": [[12.346, 0.0, 0.0], [0.0, 12.346, 0.0], [0.0, 0.0, 12.346]], "sites_fractional": [["Ge", 0.9265, 0.868, 0.4996], ["O", 0.457, 0.0468, 0.0705], ["O", 0.3905, 0.6907, 0.1283], ["O", 0.6375, 0.1499, 0.9961], ["O", 0.532, 0.7227, 0.7197], ["O", 0.8476, 0.6695, 0.9534], ["Ge", 0.9012, 0.9417, 0.2717], ["Ge", 0.8044, 0.6453, 0.5351], ["O", 0.3243, 0.7261, 0.6849], ["Si", 0.0322, 0.1333, 0.3626], ["O", 0.4491, 0.243, 0.9778], ["O", 0.982, 0.1153, 0.484], ["Si", 0.4076, 0.9969, 0.7877], ["O", 0.7188, 0.7129, 0.624], ["O", 0.2557, 0.9244, 0.4395], ["O", 0.7921, 0.9576, 0.1853], ["O", 0.7334, 0.6112, 0.4153], ["Si", 0.8351, 0.6377, 0.0832], ["O", 0.9233, 0.9381, 0.6217], ["O", 0.1392, 0.8223, 0.5969], ["Si", 0.4483, 0.7435, 0.2359], ["Ge", 0.8286, 0.1762, 0.7629], ["O", 0.3073, 0.1246, 0.5002], ["O", 0.1777, 0.7181, 0.4217], ["Ge", 0.603, 0.3411, 0.3734], ["Si", 0.4996, 0.3541, 0.9284], ["O", 0.1547, 0.0918, 0.3532], ["O", 0.9567, 0.6535, 0.1348], ["O", 0.6403, 0.0916, 0.5894], ["O", 0.4288, 0.4609, 0.6272], ["O", 0.5763, 0.0521, 0.2422], ["O", 0.689, 0.2728, 0.4652], ["O", 0.0003, 0.8096, 0.9978], ["O", 0.3033, 0.354, 0.4673], ["Si", 0.5461, 0.0008, 0.5749], ["Si", 0.5287, 0.97, 0.1502], ["O", 0.3559, 0.7495, 0.3273], ["O", 0.2109, 0.5276, 0.5952], ["O", 0.9093, 0.332, 0.5142], ["Ge", 0.9651, 0.4512, 0.5749], ["Ge", 0.7803, 0.3985, 0.18], ["O", 0.5396, 0.6854, 0.5077], ["Si", 0.0276, 0.7652, 0.1194], ["O", 0.4494, 0.0123, 0.6636], ["O", 0.252, 0.4702, 0.8173], ["O", 0.0363, 0.4417, 0.6982], ["Si", 0.7138, 0.2579, 0.9823], ["Ge", 0.4897, 0.1029, 0.3414], ["O", 0.8385, 0.9092, 0.3965], ["O", 0.6133, 0.9136, 0.0683], ["Ge", 0.2544, 0.6482, 0.13], ["Ge", 0.7415, 0.8663, 0.0921], ["Si", 0.4172, 0.7449, 0.7775], ["Si", 0.2741, 0.654, 0.362], ["O", 0.905, 0.8265, 0.8001], ["Ge", 0.3297, 0.5399, 0.916], ["O", 0.5481, 0.6674, 0.2801], ["O", 0.5398, 0.2781, 0.6083], ["Si", 0.8912, 0.7922, 0.9258], ["Si", 0.508, 0.125, 0.9779], ["Ge", 0.1884, 0.7559, 0.7095], ["O", 0.4746, 0.8684, 0.2115], ["Si", 0.1609, 0.8391, 0.4687], ["O", 0.7858, 0.519, 0.1047], ["O", 0.8029, 0.2364, 0.8876], ["O", 0.0476, 0.892, 0.4294], ["O", 0.4304, 0.4572, 0.9704], ["O", 0.2324, 0.5868, 0.2563], ["O", 0.5, 0.2443, 0.3532], ["O", 0.4148, 0.8691, 0.8205], ["O", 0.1572, 0.7503, 0.1265], ["O", 0.4888, 0.0676, 0.8618], ["O", 0.0352, 0.2609, 0.3308], ["O", 0.8167, 0.0347, 0.7749], ["O", 0.2352, 0.5657, 0.018], ["O", 0.7442, 0.2482, 0.6752], ["Si", 0.4496, 0.3406, 0.6781], ["O", 0.628, 0.3571, 0.9588], ["O", 0.8823, 0.4127, 0.276], ["Si", 0.6553, 0.2221, 0.5836], ["O", 0.3931, 0.6595, 0.8742], ["O", 0.9912, 0.85, 0.2125], ["O", 0.9574, 0.0703, 0.2768], ["O", 0.5524, 0.4677, 0.4186], ["O", 0.0219, 0.0056, 0.8116], ["O", 0.8541, 0.5338, 0.6047], ["O", 0.3374, 0.271, 0.6747], ["O", 0.9592, 0.2018, 0.7114], ["O", 0.3573, 0.0675, 0.304], ["O", 0.1374, 0.0556, 0.6396], ["O", 0.5954, 0.8802, 0.5865], ["O", 0.4927, 0.3535, 0.7985], ["Ge", 0.1552, 0.5153, 0.7234], ["Ge", 0.041, 0.1565, 0.606], ["O", 0.9168, 0.728, 0.5144], ["O", 0.2841, 0.0438, 0.8046], ["O", 0.7544, 0.7307, 0.1348], ["O", 0.1768, 0.857, 0.8054], ["Ge", 0.2674, 0.247, 0.5535], ["O", 0.1285, 0.264, 0.5736], ["Ge", 0.9619, 0.3683, 0.3831], ["Ge", 0.5904, 0.6056, 0.4019], ["Si", 0.5945, 0.7509, 0.6081], ["Ge", 0.1569, 0.992, 0.7656], ["O", 0.3488, 0.575, 0.4344], ["O", 0.6589, 0.3773, 0.249], ["O", 0.7854, 0.2912, 0.0881], ["O", 0.5034, 0.0179, 0.4533], ["Ge", 0.3263, 0.4784, 0.5311], ["O", 0.8016, 0.8792, 0.9664], ["O", 0.1147, 0.6468, 0.7588], ["Si", 0.2683, 0.0494, 0.3991], ["Si", 0.916, 0.9497, 0.7528], ["O", 0.0276, 0.4815, 0.4458]]}, "structure_after_r2scan": {"lattice_angstrom": [[12.55, -0.083, -0.12], [-0.083, 12.06, 0.068], [-0.12, 0.068, 12.379]], "sites_fractional": [["Ge", 0.9263, 0.8711, 0.5015], ["O", 0.4634, 0.0436, 0.0616], ["O", 0.386, 0.6851, 0.1267], ["O", 0.641, 0.1487, 0.9871], ["O", 0.5261, 0.7148, 0.7222], ["O", 0.8486, 0.6684, 0.9578], ["Ge", 0.9073, 0.9457, 0.2712], ["Ge", 0.7964, 0.6447, 0.5411], ["O", 0.3232, 0.7288, 0.679], ["Si", 0.0386, 0.1396, 0.3619], ["O", 0.456, 0.2452, 0.9761], ["O", 0.9913, 0.1172, 0.4825], ["Si", 0.4059, 0.9997, 0.7828], ["O", 0.7118, 0.7072, 0.6308], ["O", 0.2506, 0.9216, 0.4398], ["O", 0.7998, 0.9636, 0.1833], ["O", 0.7271, 0.6149, 0.4188], ["Si", 0.8386, 0.6372, 0.0875], ["O", 0.9264, 0.9432, 0.6228], ["O", 0.1338, 0.8109, 0.5933], ["Si", 0.4428, 0.742, 0.233], ["Ge", 0.8329, 0.1805, 0.7614], ["O", 0.3069, 0.1229, 0.4986], ["O", 0.1722, 0.7154, 0.4126], ["Ge", 0.6011, 0.3394, 0.37], ["Si", 0.506, 0.3593, 0.927], ["O", 0.157, 0.0947, 0.3484], ["O", 0.9593, 0.6528, 0.1388], ["O", 0.6329, 0.0943, 0.5919], ["O", 0.4273, 0.4677, 0.6286], ["O", 0.5737, 0.0532, 0.2408], ["O", 0.6888, 0.2729, 0.4623], ["O", 0.9997, 0.8134, 0.0002], ["O", 0.303, 0.3554, 0.469], ["Si", 0.541, 0.0001, 0.5755], ["Si", 0.5321, 0.9689, 0.1466], ["O", 0.3498, 0.7515, 0.32], ["O", 0.2086, 0.5238, 0.5984], ["O", 0.9153, 0.3256, 0.5184], ["Ge", 0.9591, 0.4524, 0.5791], ["Ge", 0.7768, 0.3927, 0.182], ["O", 0.5363, 0.6828, 0.51], ["Si", 0.0299, 0.767, 0.1212], ["O", 0.443, 0.0134, 0.6581], ["O", 0.2513, 0.4575, 0.8197], ["O", 0.0324, 0.4407, 0.7011], ["Si", 0.7169, 0.26, 0.9779], ["Ge", 0.4865, 0.0977, 0.3391], ["O", 0.8428, 0.9131, 0.3943], ["O", 0.6186, 0.9106, 0.0727], ["Ge", 0.2513, 0.6427, 0.1281], ["Ge", 0.7472, 0.869, 0.093], ["Si", 0.4137, 0.7435, 0.775], ["Si", 0.2697, 0.6538, 0.358], ["O", 0.9053, 0.8261, 0.8023], ["Ge", 0.3269, 0.5342, 0.9167], ["O", 0.542, 0.6689, 0.2818], ["O", 0.5483, 0.2917, 0.6071], ["Si", 0.8913, 0.7939, 0.9284], ["Si", 0.5128, 0.1255, 0.9706], ["Ge", 0.1899, 0.7521, 0.7077], ["O", 0.4713, 0.8683, 0.2052], ["Si", 0.1558, 0.8347, 0.4668], ["O", 0.7875, 0.5167, 0.109], ["O", 0.8043, 0.2431, 0.8838], ["O", 0.0444, 0.8909, 0.4299], ["O", 0.4356, 0.4611, 0.9687], ["O", 0.231, 0.5798, 0.2547], ["O", 0.4974, 0.2415, 0.3536], ["O", 0.4151, 0.8698, 0.8179], ["O", 0.1572, 0.748, 0.1251], ["O", 0.4898, 0.0724, 0.8534], ["O", 0.0446, 0.272, 0.3361], ["O", 0.8228, 0.0361, 0.7766], ["O", 0.2347, 0.556, 0.018], ["O", 0.7493, 0.2501, 0.6708], ["Si", 0.4559, 0.345, 0.677], ["O", 0.633, 0.3625, 0.9583], ["O", 0.8724, 0.4027, 0.2841], ["Si", 0.6562, 0.2263, 0.5825], ["O", 0.381, 0.66, 0.8722], ["O", 0.9973, 0.855, 0.2127], ["O", 0.9606, 0.079, 0.2763], ["O", 0.5495, 0.4658, 0.4143], ["O", 0.0271, 0.0062, 0.8134], ["O", 0.8454, 0.5277, 0.6074], ["O", 0.3498, 0.2656, 0.6728], ["O", 0.962, 0.2039, 0.7108], ["O", 0.3548, 0.0636, 0.3032], ["O", 0.1364, 0.0551, 0.6396], ["O", 0.5908, 0.8788, 0.5943], ["O", 0.4989, 0.3588, 0.7976], ["Ge", 0.1555, 0.5067, 0.726], ["Ge", 0.0435, 0.1609, 0.607], ["O", 0.9081, 0.7295, 0.5236], ["O", 0.2856, 0.0463, 0.8025], ["O", 0.762, 0.7316, 0.139], ["O", 0.1785, 0.8548, 0.8024], ["Ge", 0.2708, 0.2452, 0.5563], ["O", 0.1367, 0.2684, 0.5834], ["Ge", 0.9611, 0.3705, 0.3877], ["Ge", 0.5865, 0.607, 0.4032], ["Si", 0.5897, 0.7462, 0.6133], ["Ge", 0.1584, 0.9931, 0.7664], ["O", 0.3439, 0.5803, 0.4373], ["O", 0.6545, 0.3725, 0.2443], ["O", 0.7856, 0.2869, 0.0878], ["O", 0.5026, 0.0112, 0.4513], ["Ge", 0.3233, 0.4815, 0.5344], ["O", 0.8033, 0.8817, 0.967], ["O", 0.1228, 0.6407, 0.7656], ["Si", 0.267, 0.0483, 0.3969], ["Si", 0.9204, 0.9515, 0.7541], ["O", 0.0149, 0.4923, 0.4505]]}, "run_times": ["r²SCAN and HSE06 on the channel's crystal in our DFT code (4 atoms): 11 s on 16 vCPUs (Intel Xeon).", "melt, quench and vibrations of the glass with PET-MAD, 6 runs (114 atoms): 1,034 to 2,218 s each on 4 vCPUs (AMD EPYC, Intel Xeon).", "r²SCAN relaxation of the glass in our DFT code, 6 runs (114 atoms): 96 to 491 s each on 16 vCPUs (AMD EPYC).", "levels of the glass in our DFT code, once with HSE06 and twice with dielectric-dependent PBE0, 6 runs (114 atoms): 272 to 315 s each on 16 vCPUs (AMD EPYC).", "melt and quench of the insulator on the channel with PET-MAD, 10 runs (297 atoms): 631 to 1,706 s each on 16 vCPUs (AMD EPYC, Intel Xeon).", "r²SCAN relaxation of the stack in our DFT code, 10 runs (387 atoms): 325 to 728 s each on 16 vCPUs (AMD EPYC, Intel Xeon)."]}